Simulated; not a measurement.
{"formula": "C7H5CdN3S2", "space_group": "P2_1/c", "property": "band gap", "method": {"name": "HSE06, without phonons or spin–orbit coupling, but for the values that name the coupling", "program": "dft", "known_error": "In our tests on crystals other than halides to which it gave 4 to 6 eV, HSE06 missed 14 measured band gaps by 0.4 eV on average, nearly always too narrow, and 28 edges of absorption by as much, either way."}, "notes": ["HSE06's band edges were sought on its k-mesh, at points where the ground state's bands lie at or near their edges, and where its own levels pointed to a narrower gap. So a place that symmetry doesn't fix is usually taken from those bands, and is only rough.", "Coordinates of k are in the reciprocal axes of the conventional cell."], "values": {"band_gap_eV": 4.32, "gap_type": "direct", "valence_top_at": "near k = (0.5, 0.3, 0)", "conduction_bottom_at": "near k = (0.5, 0.3, 0)", "least_direct_gap_eV": 4.32, "band_gap_with_spin_orbit_eV": 4.31}, "structure": {"cell": {"a": 5.938, "b": 12.078, "c": 13.427, "beta": 102.74}, "sites": [["Cd", "4e", 0.1279, 0.1579, 0.0233], ["C", "4e", 0.0401, 0.0248, 0.6661], ["C", "4e", 0.1666, 0.6483, 0.1126], ["C", "4e", 0.1837, 0.0046, 0.382], ["C", "4e", 0.2184, 0.5486, 0.1637], ["C", "4e", 0.2205, 0.1061, 0.4306], ["C", "4e", 0.3202, 0.7177, 0.3644], ["C", "4e", 0.4438, 0.5818, 0.5932], ["N", "4e", 0.0485, 0.1767, 0.4338], ["N", "4e", 0.1486, 0.6934, 0.3883], ["N", "4e", 0.3806, 0.1098, 0.9243], ["H", "4e", 0.0737, 0.1032, 0.7057], ["H", "4e", 0.3008, 0.7083, 0.1093], ["H", "4e", 0.3276, 0.5501, 0.8807], ["H", "4e", 0.3949, 0.5302, 0.2018], ["H", "4e", 0.3922, 0.1326, 0.4693], ["S", "4e", 0.2014, 0.5446, 0.6233], ["S", "4e", 0.4451, 0.2465, 0.6719]], "relaxed_in": "r²SCAN+rVV10", "starting_structure": "a measured one from the Crystallography Open Database"}, "ground_state": {"method": "r²SCAN+rVV10", "program": "dft", "energy_above_hull_meV_per_atom": 251, "band_gap_eV": 3.46, "magnetic_order": "none"}, "notes_on_the_results": {"notes": ["The conduction bands are as low at Γ, to within 0.01 eV.", "The gap with spin–orbit coupling is HSE06's, less the 0.01 eV that the coupling takes from the gap in r²SCAN on this structure."]}, "run_times": {"this_property": ["HSE06 single point with band energies (72 atoms, 6 k-points, bands at 11 k-points): 50 s on 32 vCPUs (AMD EPYC).", "r²SCAN single point, 2 runs (72 atoms): 14 s (12 k-points) and 24 s (48 k-points) on 16 vCPUs (AMD EPYC).", "r²SCAN single point with band energies, 2 runs (72 atoms, 12 k-points): 34 s (bands at 45 k-points) and 48 s (bands at 64 k-points) on 16 vCPUs (AMD EPYC).", "r²SCAN+SOC single point with band energies (72 atoms, 12 k-points, with a search for the band edges over many further k-points): 54 s on 16 vCPUs (AMD EPYC).", "Together these used 73 vCPU-minutes.", "Of these, the runs added for a study of the band edges with spin–orbit coupling (methods run: r²SCAN, r²SCAN+SOC) used 46 vCPU-minutes.", "A calculation may also rest on runs that weren't added for it."]}}